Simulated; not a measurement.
{"formula": "Sn2GeF6", "space_group": "P-1", "property": "Seebeck coefficient against doping and temperature", "of": {"carriers": "electrons"}, "method": {"name": "Boltzmann equation at a constant relaxation time, on r²SCAN's bands with spin–orbit coupling", "program": "The DFT code and BoltzTraP2 26.3.1", "known_error": "In our only tests with gaps over 1 eV in r²SCAN, on three oxides and TiCoSb, whose gaps reach 2.2 eV, it fell short of all 14 measured coefficients, typically by a third."}, "notes": ["BoltzTraP2 interpolated the bands from 456 k-points that symmetry leaves distinct, and misses further points near the edges by about 1 meV.", "Each mass is that of one parabolic band with as many electrons and the same conductivity or Seebeck coefficient.", "The values without an axis are for grains of all orientations side by side. In so low a symmetry the axes are the conductivity's principal ones, which are found anew at each doping and temperature.", "While one sign of carrier conducts, the coefficient depends on how the relaxation time changes with energy, and not on its length. The second set of values has scattering in proportion to the density of states, which in doped crystals missed measurements by more, nearly always falling short, and sometimes had the wrong sign.", "Doping only moves the Fermi level in the static crystal's bands, which is crude at 10²¹ per cm³. Phonon drag and polarons are left out, and whether the crystal can be so doped or so heated isn't calculated.", "The remaining notes are on the crystal's structure and ground state.", "The gap of a halide in r²SCAN is typically 25 to 35% too narrow, by our tests."], "values": {"net_doping_per_cm3": [1e+18, 1e+19, 1e+20, 1e+21], "seebeck_coefficient_microvolt_per_K": {"300 K": [-528, -332, -152, -50], "600 K": [-630, -432, -242, -86], "900 K": [-684, -486, -291, -112]}, "seebeck_coefficient_with_scattering_by_density_of_states_microvolt_per_K": {"300 K": [-477, -280, -99, -14], "600 K": [-560, -362, -171, -34], "900 K": [-615, -417, -222, -59]}, "seebeck_coefficient_by_axis_microvolt_per_K": {"best conducting": {"300 K": [-524, -327, -147, -45], "600 K": [-621, -424, -233, -77], "900 K": [-673, -475, -280, -100]}, "second": {"300 K": [-529, -332, -156, -53], "600 K": [-635, -438, -247, -103], "900 K": [-694, -496, -302, -135]}, "third": {"300 K": [-557, -360, -174, -66], "600 K": [-664, -467, -275, -94], "900 K": [-714, -516, -319, -122]}}, "conductivity_over_relaxation_time_1e18_per_ohm_m_s": {"300 K": [0.031, 0.31, 3.0, 22], "600 K": [0.027, 0.27, 2.6, 20], "900 K": [0.022, 0.22, 2.2, 17]}, "conductivity_over_relaxation_time_by_axis_1e18_per_ohm_m_s": {"best conducting": {"300 K": [0.064, 0.64, 6.1, 41], "600 K": [0.053, 0.53, 5.0, 36], "900 K": [0.042, 0.42, 4.1, 30]}, "second": {"300 K": [0.018, 0.18, 1.8, 14], "600 K": [0.016, 0.16, 1.6, 13], "900 K": [0.014, 0.14, 1.4, 12]}, "third": {"300 K": [0.0096, 0.097, 1.0, 12], "600 K": [0.011, 0.11, 1.1, 11], "900 K": [0.011, 0.11, 1.0, 9.2]}}, "fermi_level_above_the_conduction_band_bottom_eV": {"300 K": [-0.1, -0.04, 0.04, 0.21], "600 K": [-0.25, -0.13, 0.0, 0.19], "900 K": [-0.44, -0.26, -0.07, 0.17]}, "conductivity_mass_in_electron_masses": {"300 K": [0.92, 0.92, 0.95, 1.3], "600 K": [1.1, 1.1, 1.1, 1.4], "900 K": [1.3, 1.3, 1.3, 1.6]}, "seebeck_mass_in_electron_masses": {"300 K": [1.3, 1.3, 1.3, 1.7], "600 K": [1.4, 1.4, 1.5, 1.5], "900 K": [1.5, 1.5, 1.5, 1.4]}, "highest_power_factor_over_relaxation_time_1e10_W_per_m_K2_s": {"300 K": 7.3, "600 K": 19, "900 K": 26}, "doping_at_that_power_factor_per_cm3": {"300 K": 4e+20, "600 K": 4e+20, "900 K": 4e+20}, "seebeck_coefficient_at_that_power_factor_microvolt_per_K": {"300 K": -82, "600 K": -148, "900 K": -172}, "with_a_coefficient_of_at_least_100_microvolt_per_K": {"highest_power_factor_over_relaxation_time_1e10_W_per_m_K2_s": {"300 K": 7.2}, "doping_at_that_power_factor_per_cm3": {"300 K": 3e+20}, "seebeck_coefficient_at_that_power_factor_microvolt_per_K": {"300 K": -102}}, "gap_of_these_bands_eV": 3.72}, "structure": {"cell": {"a": 6.992, "b": 7.176, "c": 7.226, "alpha": 86.64, "beta": 85.49, "gamma": 62.11}, "sites": [["Sn", "2i", 0.0809, 0.0355, 0.2592], ["Sn", "2i", 0.4148, 0.3654, 0.2692], ["Ge", "2i", 0.2606, 0.2751, 0.8008], ["F", "2i", 0.1266, 0.3499, 0.2736], ["F", "2i", 0.1751, 1.0119, 0.5245], ["F", "2i", 0.2286, 0.6901, 0.2856], ["F", "2i", 0.3252, 0.442, 0.9493], ["F", "2i", 0.3317, 0.3984, 0.5909], ["F", "2i", 0.4404, 0.9372, 0.1949]], "relaxed_in": "r²SCAN", "starting_structure": "a calculated one from the Alexandria database"}, "ground_state": {"method": "r²SCAN", "program": "dft", "energy_above_hull_meV_per_atom": 34, "magnetic_order": "none"}, "notes_on_the_results": {"notes": ["The bands have a gap of 3.72 eV, against a gap of 3.74 eV without spin–orbit coupling.", "Within 0.3 eV of their bottom, the conduction bands have minima at the zone-boundary point k = (0.5, 0.5, 0) (one valley). Here k is in the reciprocal axes of the conventional cell. Valleys with a barrier of under 15 meV between them count as one.", "The highest power factor is sought among the dopings of 10¹⁷ to 10²¹ per cm³ that give the coefficient the carriers' own sign, and leave the Fermi level within 0.5 eV of the gap. At 300 K its coefficient is under 100 μV/K in size, so the carriers' own conduction of heat would leave a poor thermoelectric."]}, "run_times": {"this_property": ["r²SCAN+SOC single point with band energies, 4 runs (18 atoms, 36 k-points): from 43 s (bands at 126 k-points) to 76 s (bands at 71 k-points) on 16 vCPUs, summing to 3.8 min.", "BoltzTraP2, band interpolation and Boltzmann transport (18 atoms, 10 bands, 456 irreducible k-points): 6 s on 4 vCPUs (Intel Xeon).", "BoltzTraP2, band interpolation and search for valleys (18 atoms, 10 bands, 456 irreducible k-points): 4 s on 4 vCPUs (Intel Xeon).", "Together these used 61 vCPU-minutes."]}}